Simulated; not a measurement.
{"formula": "Ni2GeP", "space_group": "Pbcm", "property": "orbital make-up of the electronic states", "method": {"name": "r²SCAN, with Löwdin's projections of the states", "program": "our DFT code", "known_error": "In our tests on 61 crystals, our DFT code and VASP agreed within 0.05 eV on a centre and 1 point on a share nine times in ten, but another choice of orbitals often changes a share by 10 to 60% of itself, and typically moves a centre by 0.1 eV, or by 0.3 for an early metal's d and 0.7 for a metal's p."}, "notes": ["Our DFT code projects the states on free atoms' orbitals, made orthogonal by Löwdin's method, and our own script averages over energy, so counts and shares are approximate.", "A shell's centre is the mean energy of the middle 80% of its filled states, over all its element's atoms, and its marks are the means around their 10% and 90% points. Its count includes its share of the bonds, so a formally empty shell has one too.", "Energies are from the Fermi level, and states are counted down to −12 eV, or −17 for Ge 4s, Ge 4p and P 3p. A shell may have gaps between its marks, so its centre is a mean and needn't be a level. Weight in a distant band can pull a mark far out, and the centre too.", "Densities of states are of both spins, and are converged to about 5%, except beside narrow peaks and in dips. Those at the Fermi level are averaged over about 0.1 eV, so beside a steep edge they take in its tail.", "The rest of the states lies in shells that aren't named, such as most elements' outer s, or in no orbital, as between the atoms. Most metals' empty p shells aren't projected on, so their neighbours' counts and shares take in part of that weight."], "structure": {"cell": {"a": 6.982, "b": 6.023, "c": 4.932}, "sites": [["Ni", "4c", 0.1054, 0.25, 0], ["Ni", "4c", 0.6497, 0.25, 0], ["Ge", "4d", 0.3808, 0.0937, 0.25], ["P", "4d", 0.1261, 0.5735, 0.25]], "relaxed_in": "r²SCAN", "starting_structure": "a calculated one from the Materials Project"}, "values": {"filled_shells": {"Ni 3d": {"electrons_per_atom": 8.8, "centre_eV": -2.67, "lower_mark_eV": -4.7, "upper_mark_eV": -1.2}, "Ge 4s": {"electrons_per_atom": 1.6, "centre_eV": -8.99, "lower_mark_eV": -11.2, "upper_mark_eV": -4.1}, "Ge 4p": {"electrons_per_atom": 2.8, "centre_eV": -3.96, "lower_mark_eV": -8.4, "upper_mark_eV": -1.0}, "P 3p": {"electrons_per_atom": 3.7, "centre_eV": -4.78, "lower_mark_eV": -7.3, "upper_mark_eV": -1.3}}, "states_at_the_fermi_level_per_eV_per_atom": 0.48, "mean_states_per_eV_per_atom_in_ranges_from_the_fermi_level": {"−1.5 to 0 eV": 0.56, "−0.3 to 0 eV": 0.56, "0 to 0.3 eV": 0.37, "0 to 1.5 eV": 0.38}, "shares_at_the_fermi_level_percent": {"Ni 3d": 55, "P 3p": 18, "Ge 4p": 17, "Ge 4s": 3, "the rest": 7}, "states_at_the_fermi_level_per_eV_per_atom_of_its_element": {"Ni 3d": 0.53, "Ge 4s": 0.059, "Ge 4p": 0.33, "P 3p": 0.35}}, "ground_state": {"method": "r²SCAN", "program": "our DFT code", "energy_above_hull_meV_per_atom": 30, "magnetic_order": "none"}, "notes_on_the_results": {"notes": ["Within 1.5 eV of the Fermi level the density of states, per eV and atom and averaged over about 0.1 eV, is highest (0.75) at the lower end of that range. Within 1.5 eV of the Fermi level it is lowest (0.32) at +0.60 eV.", "The remaining notes are on the crystal's structure and ground state.", "The crystal's relaxation began in space group Pbca with 32 atoms in the primitive cell, and ended within 0.03 Å of the higher symmetry of space group Pbcm.", "Another structure of this formula, one from Alexandria in space group Pbca, lies 22 meV per atom below the crystal."]}, "run_times": {"this_property": ["Our DFT code, r²SCAN single point with density of states (16 atoms, 210 k-points, 1,430-point k-mesh for the density of states): 37 s on 16 vCPUs (AMD EPYC)."]}}